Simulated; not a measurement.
{"formula": "YP3O9", "space_group": "P2_1/m", "property": "electric field gradients and quadrupole couplings", "method": {"name": "r²SCAN", "program": "dft", "known_error": "In our tests on 74 crystals, 83 quadrupole couplings of various elements lay typically 10% from the measured ones, and within 25% four times in five, though small ones can be far off."}, "notes": ["The gradients are for atoms at rest. Vzz is the tensor's principal value of largest size. A coupling is the size of eQVzz/h, for the isotope's tabulated quadrupole moment Q (Stone, IAEA, INDC(NDS)-0833, 2021). A site's number counts its element's sites in the structure's order.", "The remaining notes are on the crystal's structure and ground state.", "The gap in r²SCAN is typically 20 to 30% too narrow, by our tests."], "caution": "Some of these results are doubtful; see the notes after them.", "values": {"sites": {"Y1": {"Vzz_1e21_V_per_m2": 3.65, "asymmetry": 0.98}, "Y2": {"Vzz_1e21_V_per_m2": 2.29, "asymmetry": 0.79}, "P1": {"Vzz_1e21_V_per_m2": -7.06, "asymmetry": 0.3}, "P2": {"Vzz_1e21_V_per_m2": -7.43, "asymmetry": 0.36}, "P3": {"Vzz_1e21_V_per_m2": -6.5, "asymmetry": 0.64}, "P4": {"Vzz_1e21_V_per_m2": -6.87, "asymmetry": 0.74}, "O1": {"Vzz_1e21_V_per_m2": 8.88, "asymmetry": 0.15, "Vzz_axis": "towards a neighbouring P", "isotope": "17O", "quadrupole_coupling_size_MHz": 5.5, "highest_NQR_line_MHz": 1.64}, "O2": {"Vzz_1e21_V_per_m2": 8.89, "asymmetry": 0.07, "Vzz_axis": "towards a neighbouring P", "isotope": "17O", "quadrupole_coupling_size_MHz": 5.5, "highest_NQR_line_MHz": 1.65}, "O3": {"Vzz_1e21_V_per_m2": 8.69, "asymmetry": 0.05, "Vzz_axis": "towards a neighbouring P", "isotope": "17O", "quadrupole_coupling_size_MHz": 5.38, "highest_NQR_line_MHz": 1.61}, "O4": {"Vzz_1e21_V_per_m2": 8.72, "asymmetry": 0.04, "Vzz_axis": "towards a neighbouring P", "isotope": "17O", "quadrupole_coupling_size_MHz": 5.39, "highest_NQR_line_MHz": 1.62}, "O5": {"Vzz_1e21_V_per_m2": 8.59, "asymmetry": 0.12, "Vzz_axis": "towards a neighbouring P", "isotope": "17O", "quadrupole_coupling_size_MHz": 5.32, "highest_NQR_line_MHz": 1.59}, "O6": {"Vzz_1e21_V_per_m2": 14.1, "asymmetry": 0.32, "Vzz_axis": "at 22° to its shortest bond (to P)", "isotope": "17O", "quadrupole_coupling_size_MHz": 8.71, "highest_NQR_line_MHz": 2.56}, "O7": {"Vzz_1e21_V_per_m2": 8.75, "asymmetry": 0.08, "Vzz_axis": "towards a neighbouring P", "isotope": "17O", "quadrupole_coupling_size_MHz": 5.42, "highest_NQR_line_MHz": 1.62}, "O8": {"Vzz_1e21_V_per_m2": 8.79, "asymmetry": 0.12, "Vzz_axis": "towards a neighbouring P", "isotope": "17O", "quadrupole_coupling_size_MHz": 5.44, "highest_NQR_line_MHz": 1.63}, "O9": {"Vzz_1e21_V_per_m2": 13.7, "asymmetry": 0.41, "Vzz_axis": "at 23° to its shortest bond (to P)", "isotope": "17O", "quadrupole_coupling_size_MHz": 8.49, "highest_NQR_line_MHz": 2.47}, "O10": {"Vzz_1e21_V_per_m2": 8.62, "asymmetry": 0.07, "Vzz_axis": "towards a neighbouring P", "isotope": "17O", "quadrupole_coupling_size_MHz": 5.33, "highest_NQR_line_MHz": 1.6}, "O11": {"Vzz_1e21_V_per_m2": 13.4, "asymmetry": 0.38, "Vzz_axis": "at 24° to its shortest bond (to P)", "isotope": "17O", "quadrupole_coupling_size_MHz": 8.3, "highest_NQR_line_MHz": 2.43}}}, "structure": {"cell": {"a": 7.008, "b": 9.714, "c": 11.047, "beta": 91.86}, "sites": [["Y", "2e", 0.1731, 0.25, 0.4633], ["Y", "2e", 0.3117, 0.25, 0.9815], ["P", "2e", 0.6851, 0.25, 0.3727], ["P", "2e", 0.8224, 0.25, 0.8949], ["P", "4f", 0.2663, 0.0102, 0.2326], ["P", "4f", 0.3271, 0.0339, 0.716], ["O", "2e", 0.4904, 0.25, 0.4228], ["O", "2e", 0.626, 0.25, 0.9424], ["O", "2e", 0.8524, 0.25, 0.4595], ["O", "2e", 0.989, 0.25, 0.9816], ["O", "4f", 0.1492, 0.0864, 0.32], ["O", "4f", 0.151, 0.6251, 0.1974], ["O", "4f", 0.2292, 0.0911, 0.6057], ["O", "4f", 0.2804, 0.0902, 0.8363], ["O", "4f", 0.2959, 0.6279, 0.723], ["O", "4f", 0.3279, 0.0839, 0.122], ["O", "4f", 0.449, 0.5503, 0.3052]], "relaxed_in": "r²SCAN", "starting_structure": "a measured one from the Crystallography Open Database"}, "ground_state": {"method": "r²SCAN", "program": "dft", "energy_above_hull_meV_per_atom": 0, "magnetic_order": "none"}, "notes_on_the_results": {"notes": ["By Löwdin's projections, O11's p orbital along the axis of Vzz holds 1.48 electrons, and the two across it 1.81 each on average; O6's p orbital along the axis of Vzz holds 1.47 electrons, and the two across it 1.81 each on average; O9's p orbital along the axis of Vzz holds 1.48 electrons, and the two across it 1.81 each on average. These counts move charge from anions to cations, so they compare only between sites with like neighbours, and to about 0.03 electron. In our tests such counts followed large changes of a gradient, but not always those of about 10%.", "Where the asymmetry is near 1, Vzz's sign and axis say little."]}, "run_times": {"this_property": ["r²SCAN single point with electric field gradients (52 atoms, 60 k-points): 24 s on 16 vCPUs (AMD EPYC).", "r²SCAN single point (52 atoms, 60 k-points): 45 s on 16 vCPUs (AMD EPYC).", "Together these used 18 vCPU-minutes."]}}